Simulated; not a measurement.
{"material": "amorphous Zr₀.₉La₀.₁O₁.₄₂N₀.₃₅ on monolayer WS₂", "family": "amorphous insulators on monolayer channels", "design": {"channel": "WS2", "host": "Zr", "guest": "La", "share": 0.1, "nitrogen": 0.2}, "what": "one cell of amorphous Zr₀.₉La₀.₁O₁.₄₂N₀.₃₅", "formula": "La4Zr35N14O55", "method": "Quenched from the melt with the learned potential PET-MAD, which also gave the vibrations, and relaxed with its cell in r²SCAN (our DFT code). The gap with vibrations is from one snapshot, so its difference from the gap at rest is noisy. A gap is at Γ. It passes over one filled level for every 20 anions, and up to as many empty ones that are spread over fewer than ten atoms. The optical permittivity is from r²SCAN in VASP.", "check_against_measurements": {"summary": "This method failed its check, against 20 barriers for holes by photoemission on MoS₂ and WS₂ of one or more layers. A change of insulator was 1.31 eV off (root mean square), where 0.5 was allowed and predicting no change gives 1.28. The values were 1.0 eV off, and the worst, one each of TiO₂ and ZnO, 2.5 eV. Three changes of channel on silica were 0.95 eV off, against 0.57. Six conduction edges by internal photoemission were from 0.4 eV too low to 1.4 eV too high. These figures are from before hydrogen was tethered to the anions in the melt. The channel's gap, which the barrier for electrons subtracts, is unchecked, as are the density, the permittivity and the bonds.", "properties": {}}, "caveats": ["By our own rule, a cell is partly crystallised if its cations' strongest Bragg peak is over half a perfect crystal's. Glassy ones have 0.15 to 0.4 of it, and some lie between.", "The hybrid's gaps of these glasses can miss those of real films by about 2 eV either way. Silica's is 9.9 eV against a measured 8.9 (Afanas'ev and Stesmans, 2000)."], "quench_ps": 13.8, "partly_crystallised": false, "density_g_cm3": 5.47, "optical_permittivity_zz": 5.234, "gap_ev": {"r2scan": 3.164, "hse06": 4.005, "dielectric_dependent_pbe0": 4.282, "dielectric_dependent_pbe0_with_vibrations": 4.056}, "cations": {"La": {"anions_around": 7.25, "median_bond_angstrom": 2.584}, "Zr": {"anions_around": 6.286, "median_bond_angstrom": 2.141}}, "largest_force_left_ev_angstrom": 0.05, "structure_from_learned_potential": {"lattice_angstrom": [[11.354, 0.0, 0.0], [0.0, 11.354, 0.0], [0.0, 0.0, 11.354]], "sites_fractional": [["O", 0.9998, 0.8548, 0.2424], ["O", 0.2817, 0.4426, 0.4129], ["O", 0.1877, 0.7827, 0.1031], ["O", 0.1455, 0.5198, 0.5793], ["N", 0.6141, 0.2019, 0.1715], ["O", 0.023, 0.1863, 0.0469], ["Zr", 0.7244, 0.093, 0.2479], ["Zr", 0.1869, 0.8935, 0.9486], ["Zr", 0.8907, 0.7081, 0.5126], ["O", 0.8638, 0.6855, 0.142], ["Zr", 0.2936, 0.44, 0.2298], ["O", 0.8504, 0.1408, 0.8821], ["N", 0.1197, 0.0477, 0.3043], ["Zr", 0.8466, 0.5261, 0.0463], ["Zr", 0.2281, 0.1976, 0.9873], ["O", 0.9829, 0.3398, 0.7294], ["Zr", 0.1655, 0.4919, 0.9969], ["O", 0.9892, 0.4137, 0.0285], ["N", 0.6355, 0.337, 0.7075], ["O", 0.6065, 0.4227, 0.39], ["Zr", 0.7682, 0.4959, 0.3367], ["Zr", 0.6416, 0.8277, 0.446], ["Zr", 0.3469, 0.7592, 0.1873], ["O", 0.4675, 0.3885, 0.1744], ["N", 0.966, 0.6606, 0.6741], ["N", 0.1336, 0.8102, 0.7902], ["Zr", 0.3616, 0.8357, 0.5054], ["O", 0.9171, 0.5461, 0.4245], ["O", 0.9025, 0.1639, 0.259], ["N", 0.0828, 0.324, 0.3694], ["La", 0.4632, 0.9901, 0.8462], ["O", 0.4054, 0.4721, 0.7048], ["O", 0.3374, 0.2549, 0.2931], ["O", 0.18, 0.5534, 0.8194], ["Zr", 0.6688, 0.4692, 0.8275], ["O", 0.5281, 0.1282, 0.6998], ["Zr", 0.511, 0.2645, 0.0239], ["N", 0.9192, 0.8961, 0.4868], ["O", 0.7876, 0.6176, 0.8941], ["La", 0.9622, 0.1809, 0.4697], ["N", 0.7875, 0.1517, 0.6148], ["O", 0.374, 0.1582, 0.0859], ["O", 0.996, 0.9053, 0.9907], ["Zr", 0.0917, 0.5032, 0.406], ["Zr", 0.6989, 0.1688, 0.7763], ["Zr", 0.5214, 0.275, 0.3158], ["La", 0.443, 0.5313, 0.508], ["O", 0.2249, 0.0485, 0.8476], ["O", 0.5978, 0.1478, 0.9287], ["O", 0.0226, 0.6255, 0.9962], ["Zr", 0.1576, 0.0067, 0.6805], ["N", 0.5474, 0.4455, 0.953], ["Zr", 0.1442, 0.4079, 0.7168], ["Zr", 0.2976, 0.066, 0.237], ["O", 0.377, 0.9647, 0.6328], ["O", 0.2652, 0.8067, 0.3502], ["O", 0.4016, 0.5962, 0.2665], ["O", 0.7457, 0.7763, 0.6127], ["O", 0.5268, 0.7309, 0.1217], ["O", 0.3243, 0.6916, 0.6186], ["O", 0.7028, 0.9811, 0.792], ["O", 0.6854, 0.8977, 0.2728], ["Zr", 0.269, 0.245, 0.4668], ["Zr", 0.0848, 0.8912, 0.3977], ["O", 0.8, 0.3816, 0.9239], ["O", 0.3477, 0.8357, 0.9398], ["O", 0.5088, 0.7199, 0.4912], ["O", 0.1777, 0.8729, 0.5587], ["O", 0.6559, 0.967, 0.5531], ["Zr", 0.8255, 0.9621, 0.6357], ["O", 0.9901, 0.0239, 0.6961], ["Zr", 0.9815, 0.7212, 0.8382], ["Zr", 0.0435, 0.7008, 0.1642], ["O", 0.7396, 0.6763, 0.3862], ["O", 0.071, 0.7044, 0.4525], ["Zr", 0.0104, 0.0261, 0.1572], ["O", 0.8627, 0.8449, 0.801], ["O", 0.3435, 0.0807, 0.4188], ["O", 0.5268, 0.8088, 0.7995], ["O", 0.3781, 0.2489, 0.88], ["Zr", 0.0208, 0.316, 0.1927], ["O", 0.2586, 0.2924, 0.6504], ["N", 0.6353, 0.1529, 0.4025], ["Zr", 0.5066, 0.5471, 0.102], ["N", 0.3254, 0.5634, 0.0445], ["Zr", 0.9527, 0.2874, 0.8977], ["O", 0.8179, 0.3479, 0.4431], ["O", 0.8255, 0.0072, 0.1122], ["O", 0.3883, 0.9288, 0.1887], ["O", 0.7107, 0.8339, 0.9854], ["O", 0.1838, 0.0351, 0.079], ["Zr", 0.502, 0.0714, 0.5234], ["Zr", 0.8303, 0.9673, 0.9394], ["Zr", 0.1423, 0.7005, 0.6297], ["Zr", 0.6895, 0.7586, 0.7904], ["O", 0.4906, 0.9211, 0.4155], ["La", 0.3919, 0.6468, 0.8251], ["N", 0.1239, 0.5482, 0.2269], ["O", 0.1485, 0.127, 0.548], ["O", 0.688, 0.5611, 0.1588], ["O", 0.8697, 0.427, 0.2076], ["O", 0.1447, 0.3284, 0.8857], ["Zr", 0.6997, 0.7694, 0.1495], ["Zr", 0.6853, 0.2813, 0.5312], ["O", 0.6064, 0.609, 0.7414], ["Zr", 0.4387, 0.2998, 0.7094], ["N", 0.1965, 0.3379, 0.1111], ["N", 0.4556, 0.2692, 0.5186]]}, "structure_after_r2scan": {"lattice_angstrom": [[11.515, 0.099, 0.066], [0.099, 11.312, 0.138], [0.066, 0.138, 11.247]], "sites_fractional": [["O", 0.9991, 0.8561, 0.2411], ["O", 0.2822, 0.4432, 0.4068], ["O", 0.1807, 0.7792, 0.1045], ["O", 0.1507, 0.5209, 0.5737], ["N", 0.6136, 0.201, 0.1724], ["O", 0.0239, 0.1872, 0.047], ["Zr", 0.727, 0.093, 0.2514], ["Zr", 0.1838, 0.8942, 0.9511], ["Zr", 0.8904, 0.7065, 0.5117], ["O", 0.8608, 0.68, 0.1481], ["Zr", 0.2928, 0.4371, 0.2232], ["O", 0.8506, 0.1402, 0.8809], ["N", 0.1171, 0.0485, 0.3072], ["Zr", 0.8464, 0.5253, 0.0448], ["Zr", 0.228, 0.1973, 0.9871], ["O", 0.9834, 0.3328, 0.7235], ["Zr", 0.164, 0.4932, 0.9935], ["O", 0.9877, 0.4133, 0.0251], ["N", 0.6366, 0.3335, 0.7078], ["O", 0.6068, 0.4213, 0.3878], ["Zr", 0.7682, 0.4969, 0.3361], ["Zr", 0.6413, 0.8277, 0.4496], ["Zr", 0.3473, 0.7653, 0.1703], ["O", 0.4669, 0.3876, 0.1743], ["N", 0.9711, 0.661, 0.6739], ["N", 0.1382, 0.8111, 0.7905], ["Zr", 0.3602, 0.8422, 0.4989], ["O", 0.9194, 0.5506, 0.4142], ["O", 0.9041, 0.1652, 0.2627], ["N", 0.0832, 0.3244, 0.3715], ["La", 0.4609, 0.9918, 0.8561], ["O", 0.4202, 0.476, 0.701], ["O", 0.3379, 0.2539, 0.2921], ["O", 0.1739, 0.5556, 0.8121], ["Zr", 0.6675, 0.4685, 0.8249], ["O", 0.5274, 0.1271, 0.7039], ["Zr", 0.5099, 0.2624, 0.0255], ["N", 0.9138, 0.8911, 0.4827], ["O", 0.784, 0.6187, 0.8953], ["La", 0.967, 0.1823, 0.4834], ["N", 0.786, 0.1477, 0.6151], ["O", 0.3724, 0.1557, 0.0855], ["O", 0.9975, 0.9091, 0.9912], ["Zr", 0.0922, 0.5036, 0.4022], ["Zr", 0.6977, 0.1652, 0.7795], ["Zr", 0.5219, 0.2746, 0.3181], ["La", 0.4392, 0.5349, 0.4988], ["O", 0.2236, 0.0484, 0.8478], ["O", 0.5961, 0.1419, 0.933], ["O", 0.0189, 0.6268, 0.9962], ["Zr", 0.1618, 0.0046, 0.6797], ["N", 0.5506, 0.4414, 0.9543], ["Zr", 0.139, 0.4077, 0.714], ["Zr", 0.297, 0.0653, 0.2408], ["O", 0.3723, 0.9642, 0.6363], ["O", 0.2661, 0.8118, 0.3465], ["O", 0.3957, 0.5985, 0.2553], ["O", 0.7477, 0.7723, 0.6168], ["O", 0.5274, 0.7294, 0.1154], ["O", 0.324, 0.6932, 0.6149], ["O", 0.7043, 0.9783, 0.7958], ["O", 0.6852, 0.897, 0.2744], ["Zr", 0.2711, 0.2484, 0.4675], ["Zr", 0.0827, 0.8891, 0.395], ["O", 0.8019, 0.3832, 0.9206], ["O", 0.3451, 0.8342, 0.9624], ["O", 0.5063, 0.7221, 0.4873], ["O", 0.1768, 0.8742, 0.5551], ["O", 0.6547, 0.9646, 0.5587], ["Zr", 0.8257, 0.9584, 0.6353], ["O", 0.993, 0.0229, 0.6776], ["Zr", 0.9873, 0.7241, 0.8359], ["Zr", 0.0376, 0.6987, 0.165], ["O", 0.7341, 0.6747, 0.3863], ["O", 0.0703, 0.7032, 0.4503], ["Zr", 0.0098, 0.0293, 0.1587], ["O", 0.8656, 0.8465, 0.802], ["O", 0.3421, 0.0785, 0.4219], ["O", 0.5278, 0.8104, 0.8159], ["O", 0.3778, 0.2492, 0.8792], ["Zr", 0.0195, 0.3156, 0.195], ["O", 0.2642, 0.304, 0.6501], ["N", 0.6363, 0.1528, 0.4054], ["Zr", 0.507, 0.5465, 0.0998], ["N", 0.3252, 0.5561, 0.0345], ["Zr", 0.9513, 0.2861, 0.8972], ["O", 0.8187, 0.3536, 0.4501], ["O", 0.8285, 0.0117, 0.1154], ["O", 0.3918, 0.9313, 0.1891], ["O", 0.7163, 0.8331, 0.9931], ["O", 0.1846, 0.0342, 0.0818], ["Zr", 0.5022, 0.0705, 0.5291], ["Zr", 0.8311, 0.9664, 0.9443], ["Zr", 0.145, 0.6986, 0.6255], ["Zr", 0.6912, 0.7614, 0.7986], ["O", 0.4943, 0.9268, 0.4181], ["La", 0.3933, 0.6485, 0.8202], ["N", 0.121, 0.543, 0.2202], ["O", 0.1561, 0.137, 0.5559], ["O", 0.6852, 0.5594, 0.1584], ["O", 0.8673, 0.4226, 0.2071], ["O", 0.1427, 0.3285, 0.883], ["Zr", 0.6965, 0.7633, 0.1567], ["Zr", 0.6867, 0.2803, 0.5316], ["O", 0.6065, 0.615, 0.7466], ["Zr", 0.4391, 0.3014, 0.7092], ["N", 0.195, 0.3363, 0.1092], ["N", 0.4558, 0.2675, 0.517]]}, "run_times": ["r²SCAN and HSE06 on the channel in our DFT code, 2 runs (3 to 12 atoms): 22 to 28 s each on 16 vCPUs (AMD EPYC, Intel Xeon).", "melt, quench and vibrations of the glass with PET-MAD, 6 runs (108 atoms): 1,938 to 2,370 s each on 4 vCPUs (AMD EPYC).", "r²SCAN relaxation of the glass in our DFT code, 6 runs (108 atoms): 148 to 864 s each on 16 vCPUs (AMD EPYC, Intel Xeon).", "levels of the glass in our DFT code, once with HSE06 and twice with dielectric-dependent PBE0, 6 runs (108 atoms): 274 to 532 s each on 16 vCPUs (AMD EPYC, Intel Xeon).", "melt and quench of the film with PET-MAD, 16 runs (123 atoms): 1,666 to 1,966 s each on 4 vCPUs (AMD EPYC).", "relaxation of the sheet on the film with PET-MAD and D3, 16 runs (159 atoms): 408 to 501 s each on 4 vCPUs (AMD EPYC).", "r²SCAN+rVV10 relaxation of the stack in our DFT code, 16 runs (159 atoms): 70 to 209 s each on 16 vCPUs (AMD EPYC, Intel Xeon)."]}